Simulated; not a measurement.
{"formula": "Ca2HgSn", "space_group": "Fm-3m", "property": "elastic stiffness", "method": {"name": "r²SCAN, from the stresses under strains of about 1% with the atoms relaxed, at 0 K", "program": "dft", "known_error": "In our tests of r²SCAN on semiconductors and insulators without moments, the bulk modulus was typically 6% from the measured one (167 crystals), and the shear modulus 4%, mostly too high (57). The strained cells have tetrahedra with Blöchl's correction."}, "notes": ["The constants are the independent ones, in Voigt's notation.", "The first three moduli are a polycrystal's, as Hill's means of Reuss's and Voigt's bounds, and they give the sound speeds and the Debye temperature. The hydrostatic bulk modulus is a single crystal's, in the limit of zero pressure. The minimum conductivity is Cahill's estimate of what vibrations alone would carry in the same solid fully disordered, at high temperature, and isn't the crystal's.", "An elastically stable crystal can still have unstable vibrations.", "The values leave out spin–orbit coupling.", "The remaining notes are on the crystal's structure and ground state.", "With spin–orbit coupling a gap in r²SCAN is usually too narrow, so it needn't be nearer the real one than the gap without."], "caution": "The crystal's structure or ground state is in some doubt; see the notes after the results.", "values": {"bulk_modulus_GPa": 39.8, "shear_modulus_GPa": 31.2, "young_modulus_GPa": 74.1, "poisson_ratio": 0.19, "elastically_stable": true, "elastic_constants_GPa": {"C11": 83.3, "C12": 18.0, "C44": 30.2}, "density_g_per_cm3": 5.93, "hydrostatic_bulk_modulus_GPa": 39.8, "bulk_modulus_bounds_GPa": [39.8, 39.8], "shear_modulus_bounds_GPa": [31.1, 31.2], "universal_anisotropy_index": 0.01, "bulk_over_shear_modulus": 1.28, "young_moduli_along_x_y_z_GPa": [76.9, 76.9, 76.9], "linear_compressibilities_along_x_y_z_per_TPa": [8.38, 8.38, 8.38], "longitudinal_sound_speed_km_per_s": 3.7, "transverse_sound_speed_km_per_s": 2.29, "mean_sound_speed_km_per_s": 2.53, "debye_temperature_K": 248, "minimum_lattice_thermal_conductivity_W_per_m_K": 0.5}, "structure": {"cell": {"a": 7.647}, "sites": [["Ca", "8c", 0.25, 0.25, 0.25], ["Hg", "4a", 0, 0, 0], ["Sn", "4b", 0.5, 0.5, 0.5]], "relaxed_in": "r²SCAN", "starting_structure": "a calculated one from the Open Quantum Materials Database"}, "ground_state": {"method": "r²SCAN", "program": "dft", "energy_above_hull_meV_per_atom": 0, "magnetic_order": "none"}, "notes_on_the_results": {"notes": ["The remaining notes are on the crystal's structure and ground state.", "In r²SCAN, a gap as narrow as this crystal's is often half the real one, or less.", "Spin–orbit coupling takes the ground state's density of states at the Fermi level from 0.00 to 0.03 per eV per atom."]}, "run_times": {"this_property": ["r²SCAN relaxation in a fixed cell for the elastic constants, 2 runs (4 atoms, 14×14×14 k-mesh, 2 steps): 14 to 21 s each on 16 vCPUs (Intel Xeon)."]}}